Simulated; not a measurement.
{"series": "HI* → H* + I* on Ir(111)", "what_changes": "the layer that covers the face", "about": "These values are gathered from the members' own records, and the series may have further members that aren't given here. A pair of members is compared in the methods that have both. The methods disagree on it if two put it in opposite orders, each by more than any stated margin, and it's otherwise too close to tell if one is within that margin. Signs are counted likewise. A percentage is null where the mean size is within the margin. Agreement between methods doesn't show that they're right.", "quantities": [{"quantity": "the top above the free molecule, in eV", "methods_and_checks": ["Plane-wave PAW DFT. rev-vdW-DF2 made the structures and vibrations, from starts that learned potentials proposed, and r²SCAN+rVV10, optB88-vdW and RPBE are single points on those structures. optB88-vdW is close kin to rev-vdW-DF2, so their agreement shows little. RPBE has no dispersion, so it binds large fragments too weakly, to the slab and to each other. A star marks what is adsorbed. Energies are electronic, with no zero-point energy unless they say so. PET-MAD ran with D3 dispersion. A covered cell keeps its whole layer, and no barrier to getting through that is counted. Against 15 barriers of small molecules on Ru, Rh, Ir and NiAl, derived from measurements (three are those of functionals that match molecular beams, one of them RPBE), the mean absolute error was 0.41 eV (46% of the mean size) in rev-vdW-DF2, 0.50 (55%) in r²SCAN+rVV10, 0.35 (39%) in optB88-vdW and 0.16 (18%) in RPBE. On average rev-vdW-DF2 put the 7 from the gas 0.56 eV (77%) too low, the 5 splittings on the surface 0.29 eV (31%) too low and the 3 recombinations 0.28 eV (22%) too high. In rev-vdW-DF2, 29 differences between them of over 0.2 eV (0.87 on average) were 58% off, and 86% had the right sign. So rev-vdW-DF2 missed our pass mark (0.2 eV and 25%, with differences under 50% off and 85% right in sign). RPBE met it. Trends between faces are barely tested. No measured case had a halogen, a precursor or a large ligand, or was on Mo or a silicide. That check is of clean faces. Among spectators only two values were checked, water's binding among O on Ru and CO's barrier to burning among O on Rh (with 0.44 of a layer, against the measured 0.5), and the mean absolute error was 0.18 eV (20% of the mean size) in rev-vdW-DF2, 0.33 (37%) in r²SCAN+rVV10, 0.18 (21%) in optB88-vdW and 0.27 (30%) in RPBE. These are too few for a pass."], "members": [{"member": "(Cp)*, 3 in the cell, or 1.9 a nm² (Cp is cyclopentadienyl, C5H5)", "note": "The saddle's mode hardly changes the reacting I–H distance, so it's mainly another motion, such as a turn, a slide or an approach to the slab. Its own record lists doubts. ", "rev-vdW-DF2": -0.29, "r²SCAN+rVV10": -0.42, "optB88-vdW": -0.29, "RPBE": 0.39}, {"member": "(EtCp)*, 3 in the cell, or 1.9 a nm² (EtCp is ethylcyclopentadienyl, C7H9)", "note": "On the lowest proposed path DFT found no saddle, and its start relaxed straight to the products. Its own record lists doubts.", "r²SCAN+rVV10": -0.98, "optB88-vdW": -0.92, "RPBE": -0.18}, {"member": "(MeCp)*, 3 in the cell, or 1.9 a nm² (MeCp is methylcyclopentadienyl, C6H7)", "note": "The saddle's mode hardly changes the reacting I–H distance, so it's mainly another motion, such as a turn, a slide or an approach to the slab. Its own record lists doubts.", "rev-vdW-DF2": -0.27, "r²SCAN+rVV10": -0.39, "optB88-vdW": -0.3, "RPBE": 0.56}, {"member": "hfac*, 3 in the cell, or 1.9 a nm² (hfac is hexafluoroacetylacetonate, C5HO2F6)", "note": "The saddle's mode hardly changes the reacting I–H distance, so it's mainly another motion, such as a turn, a slide or an approach to the slab. Its own record lists doubts.", "rev-vdW-DF2": -0.72, "r²SCAN+rVV10": -0.91, "optB88-vdW": -0.77, "RPBE": 0.16}, {"member": "Me-amd*, 4 in the cell, or 2.5 a nm² (Me-amd is N,N'-dimethylacetamidinate, C4H9N2)", "note": "The saddle's mode hardly changes the reacting I–H distance, so it's mainly another motion, such as a turn, a slide or an approach to the slab. Its own record lists doubts.", "rev-vdW-DF2": -0.37, "r²SCAN+rVV10": -0.44, "optB88-vdW": -0.48, "RPBE": 0.24}, {"member": "CH2CHCH2*, 3 in the cell, or 2.9 a nm²", "note": "On the lowest proposed path DFT found no saddle, and its start relaxed straight to the products. Its own record lists doubts.", "rev-vdW-DF2": -0.65, "r²SCAN+rVV10": -0.72, "optB88-vdW": -0.63, "RPBE": 0.27}, {"member": "PF3*, 3 in the cell, or 2.9 a nm²", "note": "The saddle's mode hardly changes the reacting I–H distance, so it's mainly another motion, such as a turn, a slide or an approach to the slab. Its own record lists doubts.", "rev-vdW-DF2": -0.67, "r²SCAN+rVV10": -0.81, "optB88-vdW": -0.68, "RPBE": 0.12}, {"member": "acac*, 5 in the cell, or 3.1 a nm² (acac is acetylacetonate, C5H7O2)", "note": "The saddle's mode hardly changes the reacting I–H distance, so it's mainly another motion, such as a turn, a slide or an approach to the slab. Its own record lists doubts. ", "r²SCAN+rVV10": 0.18, "optB88-vdW": 0.39, "RPBE": 1.84}, {"member": "I*, 6 in the cell, or 5.8 a nm²", "note": "Its own record lists doubts.", "rev-vdW-DF2": -0.68, "r²SCAN+rVV10": -0.79, "optB88-vdW": -0.69, "RPBE": 0.15}, {"member": "CO*, 8 in the cell, or 7.8 a nm²", "note": "The saddle's mode hardly changes the reacting I–H distance, so it's mainly another motion, such as a turn, a slide or an approach to the slab. Its own record lists doubts. ", "rev-vdW-DF2": -0.29, "r²SCAN+rVV10": -0.47, "optB88-vdW": -0.25, "RPBE": 0.86}, {"member": "Cl*, 8 in the cell, or 7.8 a nm²", "note": "Its own record lists doubts.", "rev-vdW-DF2": -0.14, "r²SCAN+rVV10": -0.2, "optB88-vdW": -0.19, "RPBE": 0.86}, {"member": "F*, 14 in the cell, or 13.6 a nm²", "note": "Its own record lists doubts.", "rev-vdW-DF2": -1.35, "r²SCAN+rVV10": -1.52, "optB88-vdW": -1.35, "RPBE": -0.21}]}]}